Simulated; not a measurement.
{"formula": "LiIn", "space_group": "Fd-3m", "property": "the elastic constants, and the bulk, shear and Young's moduli", "method": {"name": "small strains, starting from the crystal as relaxed in vdW-DF3-opt2", "program": "VASP 6.6.1", "run_in": "vdW-DF3-opt2", "as_run": ["VASP strained the relaxed crystal, in vdW-DF3-opt2."], "in_general": "The cell is strained slightly along each independent direction, its atoms are relaxed, and the elastic constants are read from the stresses, in the ground state's own method and magnetic order. The moduli are Hill's means for a dense polycrystal at 0 K. They say how a perfect crystal gives at first, and nothing of when it yields or breaks. Our DFT code, VASP or ABINIT gives the forces and stresses, and our own scripts fit the constants to them. Outside our DFT code they also relax the atoms, and they correct VASP's stress for its cutoff."}, "notes": ["VASP strained the relaxed crystal, in vdW-DF3-opt2."], "caution": "Some of these results are doubtful; see the notes after them.", "values": {"bulk_modulus_in_GPa": 35, "shear_modulus_in_GPa": 10, "Young's_modulus_in_GPa": 27}, "structure": {"origin_choice": 2, "cell": {"a": 6.829}, "sites": [["Li", "8a", 0.125, 0.125, 0.125], ["In", "8b", 0.375, 0.375, 0.375]], "relaxed_in": "vdW-DF3-opt2", "starting_structure": "a measured one from the Crystallography Open Database"}, "notes_on_the_results": {"notes": ["Elastic constants in GPa (atoms relaxed under strains of about 2%): C₁₁ = 37.0, C₁₂ = 34.5, C₄₄ = 26.8.", "A polycrystal, by Hill's mean: bulk modulus 35.4 GPa, shear modulus 9.8 GPa, Young's modulus 26.8 GPa, Poisson's ratio 0.37. The crystal is so anisotropic that the mean is only a rough guide, since Reuss's and Voigt's bounds put the shear modulus between 2.9 and 16.6 GPa."]}, "run_times": {"this_calculation": ["The learned potential PET-OMat, finite-difference Hessian to precondition DFT's relaxation, 2 runs (4 atoms): 11 s each on 4 vCPUs (AMD EPYC).", "VASP, vdW-DF3-opt2 relaxation in a fixed cell for the elastic constants, 2 runs (4 atoms, 15×15×15 k-mesh, 3 steps): 4.0 to 4.5 min each on 16 vCPUs.", "Together these used 2.3 vCPU-hours."]}}